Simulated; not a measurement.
{"formula": "Tc2P3", "space_group": "C2/m", "property": "surface energy and work function", "of": {"face": "(0 0 1)", "termination": "TcP, with P at 0.33 Å beneath it as cut"}, "method": {"name": "r²SCAN on a slab", "program": "dft", "known_error": "In our r²SCAN tests, work functions were 0.2 eV too low on average and up to 0.7 (37 faces of 16 crystals), and five elements' mean surface energies within 21% of measurement; compounds' are untested."}, "notes": ["The surface stress is rough: in our test on one face of a metal, it went from 0.8 to 1.9 N/m with the mesh and the thickness.", "The cut breaks 10.4 Tc–P (2.38 Å), 10.4 Tc–Tc (2.91 Å) and 5.2 P–P (2.23 Å) bonds per nm², for the two new faces together.", "The slab is bare and stoichiometric. A learned potential (PET-OMat) chose its cut and starting positions, from which r²SCAN relaxed it. A reconstruction may have been missed, and no other thickness was tried."], "structure": {"cell": {"a": 12.337, "b": 3.11, "c": 9.012, "beta": 123.94}, "sites": [["Tc", "4i", 0.1337, 0, 0.3548], ["Tc", "4i", 0.2498, 0, 0.1366], ["P", "4i", 0.0896, 0, 0.8228], ["P", "4i", 0.3895, 0, 0.4604], ["P", "4i", 0.402, 0, 0.8705]], "relaxed_in": "r²SCAN", "starting_structure": "a calculated one from the Materials Project", "slab": {"atoms": 20, "thickness_A": 15.0, "surface_cell": {"a": 3.11, "b": 6.36, "gamma": 104.1}}}, "values": {"surface_energy_J_per_m2": 1.53, "work_function_eV": 4.83, "tensile_surface_stress_averaged_over_directions_N_per_m": 2.4, "outer_atoms_move_out_from_slab_middle_A": {"Tc": -0.14, "P": 0.04}}, "ground_state": {"method": "r²SCAN", "program": "dft", "energy_above_hull_meV_per_atom": 0, "magnetic_order": "none"}, "run_times": {"this_property": ["The learned potential PET-OMat, first guess at the structure, which DFT may not use (10 atoms): 9 s on 4 vCPUs (AMD EPYC).", "The learned potential PET-OMat, screening and relaxations of candidate slabs, 3 runs (at most 112 atoms): from 35 s (1 face) to 5.3 min (15 faces) on 16 vCPUs (AMD EPYC), summing to 7.2 min.", "r²SCAN relaxation in a fixed cell, 4 runs (cell with vacuum): from 29 s (20 atoms, 72 k-points, 7 steps) to 2.6 min (60 atoms, 30 k-points, 8 steps) on 16 vCPUs (AMD EPYC), summing to 5.0 min.", "r²SCAN single point, 8 runs: from 23 s (10 atoms, 1,386 k-points) to 2.6 min (60 atoms, 63 k-points, cell with vacuum) on 16 vCPUs (AMD EPYC), summing to 6.4 min.", "Together these used 5.0 vCPU-hours.", "These runs were for 4 cuts of its faces together."]}}